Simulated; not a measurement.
{"formula": "Sn3SbTe4", "space_group": "I4/mmm", "property": "Bader charges", "method": {"name": "r²SCAN+rVV10, with Bader's analysis of the density", "program": "our DFT code", "known_error": "In our tests on over 100 crystals, our DFT code's and VASP's mean charges of an element differed by 0.01 e in the median, and by about 0.3 e at most, in perchlorates, where our DFT code's match a calculation with all the electrons."}, "notes": ["Sites are numbered by element in the order of the structure's list, and are given only where an element's atoms differ by 0.05 e or more.", "A Bader charge is not an oxidation state: in a salt it's usually smaller, and in an alloy it also counts how the atoms share the space.", "Our own script averages the atoms' charges, and gives any maximum of the density on a bond between two like atoms of a non-metal or metalloid to those atoms.", "Electrons between the atoms, as in an electride, count as an atom's unless the density has a maximum there.", "The values leave out spin–orbit coupling."], "values": {"mean_charges_e": {"Sn": 0.67, "Sb": 0.31, "Te": -0.58}, "charges_of_unlike_sites_e": {"Te1": -0.55, "Te2": -0.61}, "mean_basin_volumes_Å3": {"Sn": 25.8, "Sb": 29.0, "Te": 36.3}}, "structure": {"cell": {"a": 6.331, "c": 12.552}, "sites": [["Sn", "2a", 0, 0, 0], ["Sn", "4d", 0, 0.5, 0.25], ["Sb", "2b", 0, 0, 0.5], ["Te", "4c", 0, 0.5, 0], ["Te", "4e", 0, 0, 0.2517]], "relaxed_in": "r²SCAN+rVV10", "starting_structure": "a calculated one from the Alexandria database"}, "ground_state": {"method": "r²SCAN+rVV10", "program": "our DFT code", "energy_above_hull_meV_per_atom": 56, "magnetic_order": "none"}, "run_times": {"this_property": ["Our DFT code, r²SCAN+rVV10 single point with Bader charges (8 atoms, 392 k-points): 32 s on 4 vCPUs (AMD EPYC)."]}}